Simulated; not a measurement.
{"formula": "CaMg5Sb4", "space_group": "P-3m1", "property": "orbital make-up of the electronic states", "method": {"name": "r²SCAN+rVV10, with Löwdin's projections of the states", "program": "our DFT code", "known_error": "In our tests on 61 crystals, our DFT code and VASP agreed within 0.05 eV on a centre and 1 point on a share nine times in ten, but another choice of orbitals often changes a share by 10 to 60% of itself, and typically moves a centre by 0.1 eV, or by 0.3 for an early metal's d and 0.7 for a metal's p."}, "notes": ["Our DFT code projects the states on free atoms' orbitals, made orthogonal by Löwdin's method, and our own script averages over energy, so counts and shares are approximate.", "A shell's centre is the mean energy of the middle 80% of its filled states, over all its element's atoms, and its marks are the means around their 10% and 90% points. Its count includes its share of the bonds, so a formally empty shell has one too.", "Energies are from the valence-band top, and states are counted down to −17 eV. A shell may have gaps between its marks, so its centre is a mean and needn't be a level. Weight in a distant band can pull a mark far out, and the centre too.", "The shares of the highest filled and the lowest empty state are means over any states that are degenerate with them. Those within 0.3 eV can differ, since a flatter band nearby can outweigh that state.", "The empty d shell of Ca is projected on for the shares, and not for the counts.", "The d shell of Ca is wide enough to take in part of the neighbours' states, so its weight in the filled states can be too high.", "These states are calculated without spin–orbit coupling, which would split Sb 5p.", "The remaining notes are on the crystal's structure and ground state.", "Without spin–orbit coupling, a narrow gap in r²SCAN+rVV10 of a compound of Sb, Te, Hg or Tl can be too wide as well as too narrow.", "With spin–orbit coupling a gap in r²SCAN+rVV10 is usually too narrow, so it needn't be nearer the real one than the gap without."], "caution": "Some of these results are doubtful; see the notes after them.", "values": {"filled_shells": {"Sb 5s": {"electrons_per_atom": 1.8, "centre_eV": -9.24, "lower_mark_eV": -9.8, "upper_mark_eV": -6.9}, "Sb 5p": {"electrons_per_atom": 5.0, "centre_eV": -2.29, "lower_mark_eV": -4.1, "upper_mark_eV": -1.0}}, "shares_within_0.3_eV_of_the_valence_band_top_percent": {"Sb 5p": 93, "Ca 3d": 2, "Sb 5s": 1, "the rest": 4}, "shares_within_0.3_eV_of_the_conduction_band_bottom_percent": {"Sb 5p": 9, "Ca 3d": 9, "Sb 5s": 4, "the rest": 78}, "shares_of_the_highest_filled_state_percent": {"Sb 5p": 96, "Sb 5s": 1, "the rest": 3}, "shares_of_the_lowest_empty_state_percent": {"Ca 3d": 11, "Sb 5p": 6, "Sb 5s": 4, "the rest": 78}}, "structure": {"cell": {"a": 4.599, "c": 14.75}, "sites": [["Ca", "1a", 0, 0, 0], ["Mg", "1b", 0, 0, 0.5], ["Mg", "2d", "1/3", "2/3", 0.1907], ["Mg", "2d", "1/3", "2/3", 0.6769], ["Sb", "2d", "1/3", "2/3", 0.3889], ["Sb", "2d", "1/3", "2/3", 0.874]], "relaxed_in": "r²SCAN+rVV10", "starting_structure": "a calculated one, made by putting other elements into a structure from the Materials Project or the Crystallography Open Database and relaxing it with the learned potential PET-OMat"}, "ground_state": {"method": "r²SCAN+rVV10", "program": "our DFT code", "energy_above_hull_meV_per_atom": 5, "magnetic_order": "none"}, "notes_on_the_results": {"notes": ["The rest of the states lies in shells that aren't named, such as most elements' outer s, or in no orbital, as between the atoms. At the conduction-band bottom it is so large that the named shells are a poor description. Most metals' empty p shells aren't projected on, so their neighbours' counts and shares take in part of that weight."]}, "run_times": {"this_property": ["Our DFT code, r²SCAN+rVV10 single point with density of states, 2 runs (10 atoms, 192 k-points, 784-point k-mesh for the density of states): 12 to 20 s each on 16 vCPUs (AMD EPYC).", "Of these, the runs added for the analysis of the shells (methods run: r²SCAN+rVV10) used 3.2 vCPU-minutes.", "Of these, the runs added for the analysis of the band edges (methods run: r²SCAN+rVV10) used 5.3 vCPU-minutes.", "A calculation may also rest on runs that weren't added for it."]}}